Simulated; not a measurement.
{"formula": "MoO3", "space_group": "Pna2_1", "property": "point defect", "of": {"defect": "Cl on O's site", "site": ["O", "4a", 0.2488, 0.271, 0.0362]}, "method": {"name": "HSE06 supercell at one k-point, with the atoms held where r²SCAN left them after a search in PBEsol, and corrected for its size", "program": "VASP 6.6.1, with our DFT code for the band gap and the permittivities, and pydefect 0.10.1 for the correction"}, "notes": ["Only the nearest neighbours are listed, so longer bonds may be left out.", "In such a compound of Mo, HSE06's gap may be too wide as well as too narrow, and the levels' depths err with it.", "The remaining notes are on the crystal's structure and ground state.", "The gap in r²SCAN is typically 20 to 30% too narrow, by our tests."], "caution": "Some of these results are doubtful; see the notes after them.", "structure": {"cell": {"a": 5.587, "b": 5.423, "c": 7.163}, "sites": [["Mo", "4a", 0.0834, 0.006, 0], ["O", "4a", 0.0083, 0.9309, 0.2479], ["O", "4a", 0.1987, 0.2867, 0.4594], ["O", "4a", 0.2488, 0.271, 0.0362]], "relaxed_in": "r²SCAN", "starting_structure": "a calculated one from the Materials Project"}, "values": {"host_band_gap_eV": 3.08, "stable_charges": [1, 0], "further_charges_may_be_stable": true, "transition_levels": [{"charges": "+1/0", "above_valence_band_eV": 2.71, "below_conduction_band_eV": 0.36}]}, "ground_state": {"method": "r²SCAN", "program": "our DFT code", "energy_above_hull_meV_per_atom": 0, "magnetic_order": "none"}, "notes_on_the_results": {"notes": ["Charges from +1 to −1 were calculated, in a supercell of 64 atoms whose images lie 10.6 Å apart. There, at one mean-value k-point, away from Γ, VASP relaxed eleven defect structures with PBEsol, and then, with r²SCAN, the best at each charge that the defect held. A relaxation stops, often at its first step in the second functional, once it is predicted to gain under 4 meV more in the first or 8 meV in the second, and that gain is counted. One that runs out of steps may have up to 50 meV left. The size correction (after Kumagai and Oba) uses a static permittivity of 10 to 125 by axis. Of three sites it is on the one that is lowest at a charge of +1, by 0.01 and 0.54 eV in PBEsol. Its other charges were started only there, and on another site its levels may differ.", "VASP then ran HSE06 on three of the defect's structures and on the perfect cell, with the atoms held. Those are the states that were stable in r²SCAN or might become so, and the hybrid hasn't tested any other charge. The valence-band top is the perfect cell's highest level, moved by r²SCAN's step from its k-point to the true top, and the gap of 3.1 eV is HSE06's by our DFT code.", "As the Fermi level rises through the gap, the defect's charge goes from +1 to 0. (+1/0) lies 2.71 eV above the valence-band top and 0.36 eV below the conduction-band bottom. No negative state was found to be stable in the gap (but no starting structure put a second electron into the first one's distortion).", "Counting from the valence-band top, the study from r²SCAN's energies, in the same gap, has (+1/0) at 2.53 eV. That study's energy at a charge of 0 isn't plain r²SCAN's, whose self-interaction tends to spread a carrier. The trapped electron's energy is taken from its orbital, as calculated in the same structure without that carrier. Not all of that study's levels are settled.", "At a charge of +1, it has 2 Mo at 2.46 to 2.50 Å and 8 O at 2.73 to 2.89 Å, where O had 2 Mo at 1.73 to 2.24 Å and 7 O at 2.62 to 3.05 Å, and lies 0.5 Å off the site. At a charge of 0, with one unpaired electron and 57% of the atoms' spin on two Mo, it has 2 Mo at 2.39 to 2.54 Å and 8 O at 2.71 to 2.91 Å, where O had 2 Mo at 1.73 to 2.24 Å and 7 O at 2.62 to 3.05 Å, and lies 0.5 Å off the site.", "At a charge of 0, HSE06 leaves a force of 1.3 eV/Å, net of any in the perfect cell, on an atom, so that state might gain up to some tenths of an eV by relaxing. With self-interaction taken out, the study in r²SCAN traps an electron 0.55 eV from the conduction-band bottom, at a charge of 0. Methods can differ by half an eV or more on such a carrier, even on one structure.", "At a charge of −1 the extra electrons spread widely from each of the search's usual starting structures that settled in PBEsol, whose conduction band lies too low. So three distorted starting structures were relaxed again at a k-point where that band lies 0.56 eV higher. None gave a settled structure with those electrons localised in the gap. A DX centre isn't ruled out.", "The remaining notes are on the crystal's structure and ground state.", "The crystal's relaxation began in space group Pc with 16 atoms in the primitive cell, and ended within 0.03 Å of the higher symmetry of space group Pna2_1."], "on_the_method": {"known_error": "Twenty donors' levels were 0.13 eV from measured ones on average, but the eight deeper than 0.1 eV were 0.3 off and the worst 1.2."}}, "run_times": {"this_property": ["Our DFT code, r²SCAN single point (16 atoms, 48 k-points): 7 s on 4 vCPUs (AMD EPYC).", "Our DFT code, HSE06 single point with band energies (16 atoms, 54 k-points, bands at 3 k-points): 83 s on 16 vCPUs (AMD EPYC).", "Our DFT code, r²SCAN single point with band energies (16 atoms, 96 k-points, bands at 4 k-points): 16 s on 4 vCPUs (AMD EPYC).", "Our DFT code, r²SCAN DFPT Γ-point phonons, permittivity and Born charges with their ground state (16 atoms, 72 k-points, further k-points of its own for the field's response): 53 s on 16 vCPUs (AMD EPYC).", "Our DFT code, r²SCAN DFPT Γ-point phonons with their ground state (16 atoms, 280 k-points): 2.0 min on 16 vCPUs (AMD EPYC).", "pydefect, finite-size charge corrections, 14 runs: 2 to 3 s each on 4 vCPUs (AMD EPYC), summing to 38 s.", "Its runs, timed or not, include those on the perfect crystal, and the semilocal search for the defect's structures."]}}